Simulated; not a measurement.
{"formula": "Ta9VO25", "space_group": "I-4", "property": "Seebeck coefficient against doping and temperature", "of": {"carriers": "holes"}, "method": {"name": "Boltzmann equation at a constant relaxation time, on r²SCAN's bands with spin–orbit coupling", "program": "The DFT code and BoltzTraP2 26.3.1", "known_error": "In our only tests with gaps over 1 eV in r²SCAN, on three oxides and TiCoSb, whose gaps reach 2.2 eV, it fell short of all 14 measured coefficients, typically by a third. Our checks add no k-points between the lines that a note describes, so a value can occasionally be off by several times what they show, above all where many bands cross near an edge, as in a supercell."}, "notes": ["Each mass is that of one parabolic band with as many holes and the same conductivity or Seebeck coefficient.", "The values without an axis are for grains of all orientations side by side.", "While one sign of carrier conducts, the coefficient depends on how the relaxation time changes with energy, and not on its length. The second set of values has scattering in proportion to the density of states, which in doped crystals missed measurements by more, nearly always falling short, and sometimes had the wrong sign.", "Doping only moves the Fermi level in the static crystal's bands, which is crude at 10²¹ per cm³. Phonon drag and polarons are left out, and whether the crystal can be so doped or so heated isn't calculated.", "The remaining notes are on the crystal's structure and ground state.", "In our tests on thirteen oxides of pentavalent V, the gap in r²SCAN was from 13% narrower than the measured one to 30% wider, and more often wider."], "caution": "Some of these results are doubtful; see the notes after them.", "structure": {"cell": {"a": 15.734, "c": 3.828}, "sites": [["Ta", "2a", 0, 0, 0], ["Ta", "8g", 0.1033, 0.2201, 0.9984], ["Ta", "8g", 0.1184, 0.6764, 0.997], ["V", "2c", 0, 0.5, 0.25], ["O", "2b", 0, 0, 0.5], ["O", "8g", 0.0114, 0.7211, 0.9954], ["O", "8g", 0.052, 0.1157, 0], ["O", "8g", 0.0563, 0.4275, 0.4885], ["O", "8g", 0.1128, 0.2524, 0.4975], ["O", "8g", 0.1475, 0.6585, 0.5024], ["O", "8g", 0.1767, 0.7833, 0.0066]], "relaxed_in": "r²SCAN", "starting_structure": "a calculated one from the Materials Project"}, "values": {"net_doping_per_cm3": [1e+18, 1e+19, 1e+20, 1e+21], "seebeck_coefficient_microvolt_per_K": {"300 K": [680, 481, 285, 115], "600 K": [780, 581, 384, 198], "900 K": [828, 629, 431, 238]}, "seebeck_coefficient_with_scattering_by_density_of_states_microvolt_per_K": {"300 K": [643, 445, 251, 98], "600 K": [769, 571, 375, 198], "900 K": [815, 617, 419, 225]}, "seebeck_coefficient_by_axis_microvolt_per_K": {"a": {"300 K": [668, 470, 274, 105], "600 K": [767, 568, 371, 186], "900 K": [814, 615, 418, 224]}, "c": {"300 K": [697, 499, 302, 126], "600 K": [794, 596, 399, 211], "900 K": [842, 644, 446, 251]}}, "conductivity_over_relaxation_time_1e18_per_ohm_m_s": {"300 K": [0.004, 0.04, 0.38, 2.7], "600 K": [0.0025, 0.025, 0.25, 2.2], "900 K": [0.0021, 0.021, 0.21, 2.0]}, "conductivity_over_relaxation_time_by_axis_1e18_per_ohm_m_s": {"a": {"300 K": [0.0035, 0.035, 0.33, 2.2], "600 K": [0.002, 0.02, 0.2, 1.7], "900 K": [0.0016, 0.016, 0.16, 1.5]}, "c": {"300 K": [0.0049, 0.048, 0.47, 3.7], "600 K": [0.0035, 0.035, 0.34, 3.2], "900 K": [0.0032, 0.032, 0.32, 3.1]}}, "fermi_level_below_the_valence_band_top_eV": {"300 K": [-0.15, -0.09, -0.03, 0.05], "600 K": [-0.36, -0.24, -0.12, 0.01], "900 K": [-0.59, -0.41, -0.23, -0.04]}, "conductivity_mass_in_electron_masses": {"300 K": [7.1, 7.1, 7.4, 11], "600 K": [11, 11, 11, 13], "900 K": [13, 13, 13, 14]}, "seebeck_mass_in_electron_masses": {"300 K": [4.2, 4.2, 4.2, 4.3], "600 K": [4.6, 4.6, 4.6, 4.7], "900 K": [4.4, 4.4, 4.4, 4.4]}, "highest_power_factor_over_relaxation_time_1e10_W_per_m_K2_s": {"300 K": 4.1, "600 K": 8.6, "900 K": 11}, "doping_at_that_power_factor_per_cm3": {"300 K": 4e+20, "600 K": 1e+21, "900 K": 1e+21}, "seebeck_coefficient_at_that_power_factor_microvolt_per_K": {"300 K": 178, "600 K": 198, "900 K": 238}, "gap_of_these_bands_eV": 3.02}, "ground_state": {"method": "r²SCAN", "program": "dft", "energy_above_hull_meV_per_atom": 0, "magnetic_order": "none"}, "notes_on_the_results": {"notes": ["The holes are so heavy that they may hop rather than move in bands, which the calculation assumes.", "The bands have a gap of 3.02 eV, against a gap of 3.03 eV without spin–orbit coupling.", "Within 0.3 eV of their top, the valence bands have maxima at the zone-boundary point k = (0.5, 0.5, 0.5) (2 valleys), at the zone-boundary point k = (0.5, 0, 0.5) (one valley, 0.07 eV lower), at a point near k = (0.01, 0, 0.43) (2 valleys, 0.11 eV lower) and at the zone-boundary point k = (0.5, 0.5, 0.5) (one valley, 0.28 eV lower). Here k is in the reciprocal axes of the conventional cell. Valleys with a barrier of under 15 meV between them count as one. Where two bands cross, the interpolation can make the crossing look like a valley.", "The sums count the calculated bands' states within 1.2 eV of the band edges, with BoltzTraP2's limit on the Fermi function's argument (fd._FD_XMAX) set to 60. For the second set, our script finds the mean squared velocity at each energy in bins of 0.005 meV, on up to eight randomly shifted k-meshes.", "BoltzTraP2 interpolated the bands from 312 k-points that symmetry leaves distinct, and misses further points near the edges by about 1 meV. The crystal's lattice planes lie up to 11.1 Å apart, so each k-point near a band edge was put on a line of 16 across the zone, at right angles to those planes. As a check, the sums were repeated with lines of half as many, with other random shifts. That changes the given tables of Seebeck coefficients and conductivities by 2% or less, with a coefficient's size taken as at least 86 μV/K and at most 500.", "The highest power factor is sought among the dopings of 10¹⁷ to 10²¹ per cm³ that give the coefficient the carriers' own sign, and leave the Fermi level within 0.5 eV of the gap. At 600 and 900 K it is still rising at one of those limits."]}, "run_times": {"this_property": ["r²SCAN+SOC single point with band energies, 4 runs (35 atoms, 24 k-points): from 49 s (bands at 17 k-points) to 9.0 min (bands at 135 k-points) on 16 vCPUs, summing to 20 min.", "BoltzTraP2, band interpolation and Boltzmann transport, 2 runs (35 atoms, 52 bands): 30 s (128 irreducible k-points) and 49 s (312 irreducible k-points) on 4 vCPUs (AMD EPYC).", "BoltzTraP2, band interpolation and search for valleys (35 atoms, 52 bands, 49 irreducible k-points): 4 s on 4 vCPUs (Intel Xeon).", "Together these used 5.5 vCPU-hours."]}}